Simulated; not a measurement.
{"formula": "CaFe4Al8", "space_group": "I4/mmm", "property": "surface energy and work function", "of": {"face": "(1 0 1)", "terminations": ["CaFe2Al2, with Al at 1.19 Å beneath it as cut", "Al, with Al at 0.29 Å and Fe2Al2 at 0.99 Å beneath it as cut"]}, "method": {"name": "r²SCAN on a slab", "program": "dft", "known_error": "In our r²SCAN tests on four faces of Fe and Ni, work functions were 0.25 to 1.0 eV too low, and Fe's mean surface energy matched measurement; other magnets' are untested."}, "notes": ["The slab was started in the crystal's magnetic order, and no other was tried at the face.", "The surface stress is rough: in our test on one face of a metal, it went from 0.8 to 1.9 N/m with the mesh and the thickness.", "The moments are sizes, for each element's outermost atoms, however deep those lie. Each is within a sphere whose radius is about 0.4 of its atom's shortest bond, so a change in that bond at the face changes the value by that alone.", "The cut breaks 22.6 Al–Al (2.70 to 3.21 Å), 18.1 Fe–Al (2.53 to 2.64 Å), 11.3 Ca–Al (2.97 to 3.20 Å), 4.5 Ca–Fe (3.34 Å) and 4.5 Fe–Fe (2.52 Å) bonds per nm², for the two new faces together.", "The slab's two sides differ, so its energy and stress are their means, and any pair of numbers is in the order of the terminations.", "The slab is bare and stoichiometric. A learned potential (PET-OMat) chose its cut and starting positions, from which r²SCAN relaxed it, with its middle held. A reconstruction may have been missed, and no other thickness was tried.", "The remaining notes are on the crystal's structure and ground state.", "r²SCAN can give a metal moments that are too large, or that the real one lacks, and can choose the wrong order."], "structure": {"cell": {"a": 8.757, "c": 5.032}, "sites": [["Ca", "2a", 0, 0, 0], ["Fe", "8f", 0.25, 0.25, 0.25], ["Al", "8i", 0.3392, 0, 0], ["Al", "8j", 0.2735, 0.5, 0]], "relaxed_in": "r²SCAN", "starting_structure": "a calculated one from the Materials Project", "slab": {"atoms": 39, "thickness_A": 13.1, "surface_cell": {"a": 6.68, "b": 6.68, "gamma": 81.9}}}, "values": {"mean_surface_energy_J_per_m2": 1.7, "work_function_eV": [3.64, 4.23], "mean_tensile_surface_stress_averaged_over_directions_N_per_m": 0.5, "outer_atoms_move_out_from_slab_middle_A": [{"Ca": 0.25, "Al": -0.06, "Fe": -0.09}, {"Al": -0.17}], "moment_within_spheres_of_topmost_atoms_μB": [{"Fe": 2.67}, {"Fe": 2.31}], "their_moment_within_spheres_in_the_crystal_μB": [{"Fe": 2.13}, {"Fe": 2.13}]}, "ground_state": {"method": "r²SCAN", "program": "dft", "energy_above_hull_meV_per_atom": 0, "magnetic_order": "ferromagnetic"}, "notes_on_the_results": {"notes": ["Another cut of this face gives 1.69 J/m², as the mean of its two sides."]}, "run_times": {"this_property": ["The learned potential PET-OMat, first guess at the structure, which DFT may not use (13 atoms): 9 s on 4 vCPUs (AMD EPYC).", "The learned potential PET-OMat, screening and relaxations of candidate slabs, 3 runs (at most 96 atoms): from 82 s (1 face) to 4.7 min (12 faces) on 16 vCPUs (AMD EPYC), summing to 7.9 min.", "r²SCAN relaxation in a fixed cell, 5 runs (spin-polarised, cell with vacuum, 5 steps): from 62 s (26 atoms, 64 k-points) to 6.8 min (78 atoms, 18 k-points) on 16 vCPUs (AMD EPYC), summing to 15 min.", "r²SCAN single point, 10 runs (spin-polarised): from 22 s (13 atoms, 11×11×11 k-mesh) to 10 min (78 atoms, 45 k-points, cell with vacuum) on 16 vCPUs (AMD EPYC), summing to 26 min.", "Together these used 13 vCPU-hours.", "These runs were for 5 cuts of its faces together."]}}